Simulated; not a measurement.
{"formula": "CaCu4Ag", "space_group": "F-43m", "property": "electric field gradients and quadrupole couplings", "method": {"name": "r²SCAN", "program": "dft", "known_error": "In our tests on 74 crystals, 83 quadrupole couplings of various elements lay typically 10% from the measured ones, and within 25% four times in five, though small ones can be far off."}, "notes": ["The gradients are for atoms at rest. Vzz is the tensor's principal value of largest size. A coupling is the size of eQVzz/h, for the isotope's tabulated quadrupole moment Q (Stone, IAEA, INDC(NDS)-0833, 2021)."], "structure": {"cell": {"a": 7.108}, "sites": [["Ca", "4a", 0, 0, 0], ["Cu", "16e", 0.624, 0.624, 0.624], ["Ag", "4c", 0.25, 0.25, 0.25]], "relaxed_in": "r²SCAN", "starting_structure": "a calculated one from the Alexandria database"}, "values": {"sites": {"Ca": {"Vzz_1e21_V_per_m2": 0.0}, "Cu": {"Vzz_1e21_V_per_m2": -5.02, "asymmetry": 0.0, "Vzz_axis": "along ⟨111⟩", "isotope": "63Cu", "quadrupole_coupling_size_MHz": 26.7, "highest_NQR_line_MHz": 13.3}, "Ag": {"Vzz_1e21_V_per_m2": 0.0}}}, "ground_state": {"method": "r²SCAN", "program": "dft", "energy_above_hull_meV_per_atom": 24, "magnetic_order": "none"}, "notes_on_the_results": {"notes": ["Among the atoms of Cu, Vzz lies along 4 different directions.", "By Löwdin's projections, Cu's d orbitals hold 9.79 electrons, and dxy + dx²−y² − (dxz + dyz)/2 − dz² is +0.03, with z along the axis of Vzz. These counts move charge from anions to cations, so they compare only between sites with like neighbours, and to about 0.03 electron. A positive imbalance makes Vzz more positive, but uneven p orbitals, which aren't counted, often outweigh it."]}, "run_times": {"this_property": ["r²SCAN single point with electric field gradients, 2 runs (6 atoms): 12 s (13×13×13 k-mesh) and 18 s (16×16×16 k-mesh) on 4 vCPUs (AMD EPYC).", "r²SCAN single point (6 atoms, 1,024 k-points): 12 s on 4 vCPUs (AMD EPYC).", "Together these used 2.8 vCPU-minutes."]}}